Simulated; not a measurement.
{"formula": "Sr3Pd3Cu", "space_group": "C2/m", "property": "Bader charges", "method": {"name": "r²SCAN, with Bader's analysis of the density", "program": "our DFT code", "known_error": "In our tests on over 100 crystals, our DFT code's and VASP's mean charges of an element differed by 0.01 e in the median, and by about 0.3 e at most, in perchlorates, where our DFT code's match a calculation with all the electrons."}, "notes": ["Sites are numbered by element in the order of the structure's list, and are given only where an element's atoms differ by 0.05 e or more.", "A Bader charge is not an oxidation state: in a salt it's usually smaller, and in an alloy it also counts how the atoms share the space.", "Our own script averages the atoms' charges, and gives any maximum of the density on a bond between two like atoms of a non-metal or metalloid to those atoms.", "Electrons between the atoms, as in an electride, count as an atom's unless the density has a maximum there."], "structure": {"cell": {"a": 11.118, "b": 4.366, "c": 15.242, "beta": 110.7}, "sites": [["Sr", "4i", 0.0362, 0, 0.3892], ["Sr", "4i", 0.1018, 0, 0.922], ["Sr", "4i", 0.2497, 0, 0.2363], ["Pd", "4i", 0.3618, 0, 0.4581], ["Pd", "4i", 0.3912, 0, 0.9201], ["Pd", "4i", 0.4505, 0, 0.759], ["Cu", "4i", 0.2583, 0, 0.5978]], "relaxed_in": "r²SCAN", "starting_structure": "a calculated one from the Alexandria database"}, "values": {"mean_charges_e": {"Sr": 1.31, "Pd": -1.2, "Cu": -0.32}, "charges_of_unlike_sites_e": {"Pd1": -0.93, "Pd2": -1.35, "Pd3": -1.34}, "mean_basin_volumes_Å3": {"Sr": 20.4, "Pd": 31.0, "Cu": 18.8}}, "ground_state": {"method": "r²SCAN", "program": "our DFT code", "energy_above_hull_meV_per_atom": 34, "magnetic_order": "none"}, "run_times": {"this_property": ["Our DFT code, r²SCAN single point with Bader charges (14 atoms, 288 k-points): 27 s on 16 vCPUs (AMD EPYC)."]}}